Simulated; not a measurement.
{"formula": "C12H8CdN4O2", "space_group": "P2_1/c", "property": "effective masses", "method": {"name": "r²SCAN+rVV10 without spin–orbit coupling or phonons, as the bare bands' conductivity masses, averaged over each edge's carriers at 300 K", "program": "The DFT code and BoltzTraP2 26.3.1"}, "notes": ["A carrier's mass is the harmonic mean over directions.", "The distance to the next band is the least at one k-point, among the states within 0.1 eV of the edge.", "Values are capped at 50 mₑ. A heavier mass is only rough, and the interpolation's noise can make it far too light.", "Coordinates of k are in the reciprocal axes of the conventional cell.", "The remaining notes are on the crystal's structure and ground state.", "The gap in r²SCAN+rVV10 is typically 20 to 30% too narrow, by our tests."], "caution": "Some of these results are doubtful; see the notes after them.", "structure": {"cell": {"a": 5.26, "b": 10.531, "c": 10.496, "beta": 87.57}, "sites": [["Cd", "2a", 0, 0, 0], ["C", "4e", 0.0895, 0.2356, 0.1833], ["C", "4e", 0.2263, 0.1809, 0.7556], ["C", "4e", 0.2573, 0.0631, 0.2837], ["C", "4e", 0.3877, 0.2291, 0.8457], ["C", "4e", 0.4055, 0.1394, 0.3582], ["C", "4e", 0.4568, 0.644, 0.576], ["O", "4e", 0.2296, 0.6767, 0.556], ["N", "4e", 0.1023, 0.1094, 0.197], ["N", "4e", 0.4266, 0.0387, 0.9635], ["H", "4e", 0.0342, 0.7313, 0.89], ["H", "4e", 0.2094, 0.0793, 0.742], ["H", "4e", 0.2636, 0.5396, 0.7923], ["H", "4e", 0.4662, 0.5986, 0.0749]], "relaxed_in": "r²SCAN+rVV10", "starting_structure": "a measured one from the Crystallography Open Database"}, "values": {"electron_mass_mₑ": 6.0, "electron_masses_by_direction_mₑ": {"along b": 3.8, "at 2° from c": 4.3, "at 2° from the normal to the bc plane": "over 50"}, "electron_density_of_states_mass_mₑ": 7.5, "effective_density_of_conduction_states_at_300_K_per_cm3": 5.2e+20, "conduction_bottom_at": "zone-boundary point k = (0.5, 0, 0)", "distance_to_the_next_conduction_band_eV": 0.0, "hole_mass_mₑ": 4.4, "hole_masses_by_direction_mₑ": {"at 11° from [101]": 3.0, "along b": 4.6, "at 25° from [10−1]": 7.6}, "hole_density_of_states_mass_mₑ": 4.9, "effective_density_of_valence_states_at_300_K_per_cm3": 2.7e+20, "valence_top_at": "Γ", "distance_to_the_next_valence_band_eV": 0.0}, "ground_state": {"method": "r²SCAN+rVV10", "program": "dft", "energy_above_hull_meV_per_atom": 232, "magnetic_order": "none"}, "notes_on_the_results": {"notes": ["Electrons, whose edge lies at the zone-boundary point k = (0.5, 0, 0): 3.84 mₑ along b, 4.32 at 2° from c and 100 at 2° from the normal to the bc plane, with a harmonic mean of 5.98. Their density-of-states mass, with all bands and valleys, is 7.51 mₑ. At the edge's own wavevector, the next band lies 0.26 eV higher. Among the states within 0.1 eV of the edge, that vertical distance falls to zero.", "The remaining notes are on the crystal's structure and ground state.", "Its volume ends 5% smaller than in the measured structure from which it began."], "on_the_method": {"known_error": "We have no test on bands as narrow as its electrons' and holes', whose masses depend strongly on the functional, and whose real carriers often hop as small polarons."}}, "run_times": {"this_property": ["r²SCAN+rVV10 single point with band energies, 7 runs (54 atoms, 20 k-points): from 11 s (bands at 2 k-points) to 81 s (bands at 320 k-points) on 16 vCPUs (AMD EPYC), summing to 4.2 min.", "BoltzTraP2, band interpolation and Boltzmann transport (54 atoms, 6 bands, 483 irreducible k-points): 9 s on 4 vCPUs (Intel Xeon).", "Together these used 68 vCPU-minutes."]}}